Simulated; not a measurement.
{"formula": "SbS", "space_group": "P-3m1", "property": "vacancy", "of": {"defect": "Sb vacancy", "charge": 0}, "method": {"name": "r²SCAN+rVV10 supercell, relaxed in a fixed cell", "program": "dft", "known_error": "In 25 pure metals the vacancy's energy was 0.3 eV from the measured one on average and up to 1.1 eV off; no alloy or metallic compound was checked, and of magnetic compounds only two oxides, whose O vacancies were 0.3 and 0.9 eV too high."}, "notes": ["An element's sites are numbered in the order in which the structure lists them.", "The values leave out spin–orbit coupling."], "caution": "The crystal's structure or ground state is in some doubt; see the notes after the results.", "structure": {"cell": {"a": 3.955, "c": 22.839}, "sites": [["Sb", "2c", 0, 0, 0.1216], ["Sb", "2d", "1/3", "2/3", 0.2769], ["Sb", "2d", "1/3", "2/3", 0.5365], ["S", "2c", 0, 0, 0.3389], ["S", "2d", "1/3", "2/3", 0.0609], ["S", "2d", "1/3", "2/3", 0.8001]], "relaxed_in": "r²SCAN+rVV10", "starting_structure": "a guess, made by putting other elements into another crystal's structure, and relaxing or resizing it with learned potentials"}, "values": {"formation_energy_with_its_atom_put_in_its_element_eV": null, "element_as": null, "change_of_net_moment_muB": null}, "ground_state": {"method": "r²SCAN+rVV10", "program": "dft", "energy_above_hull_meV_per_atom": 79, "magnetic_order": "none"}, "notes_on_the_results": {"notes": ["Its energy isn't settled. Of the 58 atoms over 5.8 Å away, it moves 2 by more than the 0.5 Å that is allowed. The largest such move is S's 0.53 Å, so the supercell may be too small for it, or the crystal unstable. The crystal itself has a lower form, into which the defect lets it relax. With the atom put back, the supercell of 84 atoms relaxes to 3 meV per atom under the crystal, or 0.24 eV in all. There S has moved furthest, by 0.32 Å, and to within 0.1 Å the space group is P1. In a metal, so small a gain may come from the sampling of k-points. In a supercell of 84 atoms that repeats every 10.5 Å, the calculation gave 0.18 eV for the vacancy on Sb2, against rhombohedral Sb (space group R-3m). The vacancy is set against the supercell relaxed without it, which lies 0.24 eV under the undistorted crystal. A lone vacancy's energy in this crystal may be very different, so nothing here counts as a value. A learned potential (PET-OMat) gave DFT its first guess.", "The remaining notes are on the crystal's structure and ground state.", "The crystal's relaxation moved far from the starting structure.", "Another structure of this formula, one built by analogy with a form of AsS, in space group C2/c, made of separate Sb₄S₄ molecules, lies 52 meV per atom below the crystal.", "The ground state's bands, in r²SCAN+rVV10, touch or overlap only slightly, and that functional can close a real gap."]}, "run_times": {"this_property": ["The learned potential PET-OMat, relaxations of a supercell with a vacancy (83 atoms, 3 defect positions): 83 s on 16 vCPUs (AMD EPYC).", "r²SCAN+rVV10 relaxation in a fixed cell, 7 runs (12 k-points): from 4.4 min (83 atoms, 12 steps) to 11 min (83 atoms, 23 steps) on 16 vCPUs, summing to 47 min.", "r²SCAN+rVV10 single point, 8 runs: from 43 s (12 atoms, 672 k-points) to 13 min (83 atoms, 96 k-points) on 16 vCPUs (Intel Xeon), summing to 44 min.", "r²SCAN+rVV10 single point (12 atoms, 84 k-points): 24 s on 4 vCPUs (Intel Xeon).", "Together these used 25 vCPU-hours.", "Its runs, timed or not, include those on the perfect crystal, but not any shared ones behind its element's energy."]}}